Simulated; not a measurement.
{"material": "amorphous Sr₀.₈Al₀.₂O₁.₁ on Si₃Ge", "family": "amorphous insulators on silicon, germanium and other cubic channels", "design": {"channel": "Si3Ge", "host": "Sr", "guest": "Al", "share": 0.2, "nitrogen": 0}, "what": "one periodic stack of amorphous Sr₀.₈Al₀.₂O₁.₁ and Si₃Ge(001), with two interfaces", "formula": "Al12Sr48Ge24O82Si64", "method": "A stack is periodic, with two abrupt interfaces on Si₃Ge(001), and has no native oxide, interlayer, hydrogen or fixed charge. The insulator has just enough extra anions to take the electrons of the faces' cut bonds. The channel is an unstrained, ordered cell of eight atoms, and not a random alloy. The insulator was melted and quenched between the faces by the learned potential PET-MAD, with every mass set to 25 u, under restraints that keep the channel whole, its back bonds free of anions, the anions apart and the film unpolarised. Then r²SCAN relaxed it for up to about eight steps at one k-point, with the channel's inner planes held, and lined up the two sides by the potentials at their atoms. The insulator's edges are medians over 6 cells of the glass alone, which PET-MAD quenched and r²SCAN relaxed. They are from PBE0 with 1/ε∞ of exact exchange, in one snapshot of PET-MAD's zero-point and 300 K vibrations. The channel's edges are HSE06's at r²SCAN's lattice, with the valence edge raised as spin–orbit coupling raises r²SCAN's. The code is our DFT code, but for the channel's lattice and spin–orbit shift and the glass's ε∞, which are VASP's.", "check_against_measurements": {"summary": "This method failed its check, against internal photoemission from one group on 12 channels and photoemission from seven groups on silicon. Between channels, a change in the insulator's conduction edge over the channel's valence edge was 0.68 eV off (root mean square), where 0.5 was allowed and predicting no change gives 0.70. A change of insulator was 0.69 eV off for electrons, against 0.64, and 0.87 for holes, against 0.92. Without silica, both were about twice as far off as predicting no change. Against internal photoemission, the conduction edges of insulators other than silica lay 0.5 eV too low on silicon, on average, and 0.5 eV too high on germanium. Barriers for holes were 0.7 eV too high on average, and Al₂O₃'s and HfO₂'s on silicon 0.9 to 2.3 eV too high. Nine of the alloy channels weren't compared, SiGe among them. The channel's gap, which the barrier for electrons subtracts, is unchecked, as are the density, the permittivity and the bonds.", "properties": {}}, "caveats": ["The potential feels no long-range field, and it sets where the ions near the interface end up, and so the interface's dipole. Melting eight pairs again in r²SCAN moved their mean barriers by up to 0.7 eV, and the standard errors leave that out.", "A stack has a gap if r²SCAN gives it over 0.3 eV at its one k-point. The others are averaged in, and the mean is unsound if they are the majority.", "By our own rule, a cell is partly crystallised if its cations' strongest Bragg peak is over half a perfect crystal's. Glassy ones have 0.15 to 0.4 of it, and some lie between.", "The hybrid's gaps of these glasses can miss those of real films by about 2 eV either way. Silica's is 9.9 eV against a measured 8.9 (Afanas'ev and Stesmans, 2000)."], "this_stack": {"electron_barrier_ev": 1.731, "hole_barrier_ev": 2.326, "r2scan_gap_at_one_k_point_ev": 1.133}, "mean_of_all_stacks": {"electron_barrier_ev": 1.481, "hole_barrier_ev": 2.576, "percent_with_a_gap": 100.0}, "partly_crystallised": false, "strongest_bragg_peak_of_the_cations": 0.365, "mean_atom_of_the_channel_faces": {"bonds_to_insulator_anions": 2.0, "bonds_to_insulator_cations": 0.0, "bonds_along_the_face": 0.0, "share_with_under_four_bonds": 0.0}, "largest_force_left_ev_angstrom": 0.158, "quench_ps": 13.8, "structure_from_learned_potential": {"lattice_angstrom": [[10.99, 0.0, 0.0], [0.0, 10.99, 0.0], [0.0, 0.0, 36.666]], "sites_fractional": [["Si", 0.0286, 0.0197, 0.3802], ["Si", 0.2406, 0.2231, 0.3781], ["Si", 0.0172, 0.5226, 0.3769], ["Si", 0.2393, 0.7209, 0.377], ["Si", 0.5131, 0.0186, 0.3735], ["Si", 0.7347, 0.2203, 0.3774], ["Si", 0.5328, 0.5195, 0.3754], ["Si", 0.7388, 0.7361, 0.3749], ["Ge", 0.1226, 0.3684, 0.342], ["Si", 0.3784, 0.1302, 0.3369], ["Ge", 0.1277, 0.8717, 0.3415], ["Si", 0.383, 0.6221, 0.3386], ["Ge", 0.6313, 0.3682, 0.3392], ["Si", 0.8844, 0.1227, 0.3411], ["Ge", 0.6211, 0.8703, 0.3378], ["Si", 0.8827, 0.6309, 0.3385], ["Si", 0.9991, 0.2499, 0.3013], ["Ge", 0.2522, 0.9988, 0.3007], ["Si", 0.0026, 0.7536, 0.3004], ["Ge", 0.2506, 0.4955, 0.3015], ["Si", 0.5009, 0.2528, 0.2996], ["Ge", 0.7542, 0.0004, 0.3011], ["Si", 0.4972, 0.7487, 0.2993], ["Ge", 0.7554, 0.5019, 0.3006], ["Si", 0.1236, 0.1264, 0.2623], ["Si", 0.3764, 0.3736, 0.2623], ["Si", 0.1236, 0.6264, 0.2623], ["Si", 0.3764, 0.8736, 0.2623], ["Si", 0.6236, 0.1264, 0.2623], ["Si", 0.8764, 0.3736, 0.2623], ["Si", 0.6236, 0.6264, 0.2623], ["Si", 0.8764, 0.8736, 0.2623], ["Si", 0.9986, 0.0014, 0.2256], ["Si", 0.2514, 0.2486, 0.2256], ["Si", 0.9986, 0.5014, 0.2256], ["Si", 0.2514, 0.7486, 0.2256], ["Si", 0.4986, 0.0014, 0.2256], ["Si", 0.7514, 0.2486, 0.2256], ["Si", 0.4986, 0.5014, 0.2256], ["Si", 0.7514, 0.7486, 0.2256], ["Ge", 0.1236, 0.3736, 0.1882], ["Si", 0.3764, 0.1264, 0.1882], ["Ge", 0.1236, 0.8736, 0.1882], ["Si", 0.3764, 0.6264, 0.1882], ["Ge", 0.6236, 0.3736, 0.1882], ["Si", 0.8764, 0.1264, 0.1882], ["Ge", 0.6236, 0.8736, 0.1882], ["Si", 0.8764, 0.6264, 0.1882], ["Si", 0.9986, 0.2486, 0.1499], ["Ge", 0.2514, 0.0014, 0.1499], ["Si", 0.9986, 0.7486, 0.1499], ["Ge", 0.2514, 0.5014, 0.1499], ["Si", 0.4986, 0.2486, 0.1499], ["Ge", 0.7514, 0.0014, 0.1499], ["Si", 0.4986, 0.7486, 0.1499], ["Ge", 0.7514, 0.5014, 0.1499], ["Si", 0.1236, 0.1264, 0.1124], ["Si", 0.3764, 0.3736, 0.1124], ["Si", 0.1236, 0.6264, 0.1124], ["Si", 0.3764, 0.8736, 0.1124], ["Si", 0.6236, 0.1264, 0.1124], ["Si", 0.8764, 0.3736, 0.1124], ["Si", 0.6236, 0.6264, 0.1124], ["Si", 0.8764, 0.8736, 0.1124], ["Si", 0.9957, 0.0053, 0.0738], ["Si", 0.2504, 0.2522, 0.0758], ["Si", 0.9962, 0.5036, 0.0754], ["Si", 0.2483, 0.7563, 0.0758], ["Si", 0.4977, 0.0002, 0.0746], ["Si", 0.7546, 0.2476, 0.0757], ["Si", 0.4992, 0.4981, 0.0776], ["Si", 0.7545, 0.7492, 0.0743], ["Ge", 0.1218, 0.3775, 0.0391], ["Si", 0.3752, 0.132, 0.0379], ["Ge", 0.1185, 0.8764, 0.0356], ["Si", 0.3821, 0.6313, 0.0431], ["Ge", 0.6231, 0.3708, 0.0405], ["Si", 0.8792, 0.1369, 0.0345], ["Ge", 0.6284, 0.8757, 0.0369], ["Si", 0.8848, 0.6313, 0.035], ["Si", 0.0107, 0.26, 0.9961], ["Ge", 0.2229, 0.0354, 0.9992], ["Si", 0.0242, 0.7352, 0.9947], ["Ge", 0.2408, 0.5258, 0.0054], ["Si", 0.5231, 0.231, 0.0018], ["Ge", 0.7417, 0.0163, 0.9966], ["Si", 0.5214, 0.7238, 0.0044], ["Ge", 0.7365, 0.509, 0.0018], ["O", 0.9289, 0.5618, 0.9095], ["Sr", 0.5196, 0.2433, 0.4381], ["Sr", 0.8, 0.2666, 0.5055], ["O", 0.6996, 0.1148, 0.7464], ["O", 0.9877, 0.5892, 0.6693], ["Sr", 0.7935, 0.7952, 0.9172], ["Al", 0.0276, 0.7418, 0.6787], ["Al", 0.9817, 0.9634, 0.8323], ["Sr", 0.8332, 0.7079, 0.6159], ["O", 0.642, 0.6208, 0.3871], ["O", 0.6801, 0.3988, 0.6499], ["O", 0.5186, 0.4428, 0.8029], ["O", 0.4397, 0.6575, 0.8916], ["Sr", 0.5474, 0.5333, 0.5064], ["O", 0.4824, 0.2923, 0.9642], ["Sr", 0.8605, 0.4219, 0.6904], ["O", 0.9182, 0.5047, 0.5836], ["Sr", 0.7676, 0.4764, 0.4411], ["Sr", 0.6021, 0.337, 0.7532], ["O", 0.0723, 0.7992, 0.6358], ["O", 0.8881, 0.5349, 0.8101], ["O", 0.5964, 0.8693, 0.8822], ["Al", 0.9443, 0.5028, 0.534], ["O", 0.5401, 0.3725, 0.889], ["Sr", 0.5225, 0.2236, 0.5394], ["Sr", 0.108, 0.8015, 0.5729], ["O", 0.8816, 0.0449, 0.8028], ["O", 0.1967, 0.2931, 0.5971], ["O", 0.0856, 0.0542, 0.8567], ["Sr", 0.7146, 0.9008, 0.8212], ["O", 0.8001, 0.5094, 0.5107], ["O", 0.1359, 0.6139, 0.3859], ["Sr", 0.3655, 0.4184, 0.8499], ["O", 0.9013, 0.8726, 0.8649], ["O", 0.1239, 0.3161, 0.6928], ["Sr", 0.8383, 0.6576, 0.7518], ["O", 0.2707, 0.0179, 0.9534], ["O", 0.4888, 0.9234, 0.6844], ["O", 0.3354, 0.0851, 0.6242], ["Sr", 0.0736, 0.0811, 0.5179], ["O", 0.6242, 0.6252, 0.9892], ["Al", 0.3746, 0.9551, 0.5439], ["Sr", 0.5418, 0.6482, 0.78], ["Sr", 0.7626, 0.9965, 0.5588], ["Sr", 0.0712, 0.9373, 0.7426], ["O", 0.6222, 0.13, 0.9878], ["O", 0.8275, 0.3041, 0.7847], ["O", 0.1985, 0.3416, 0.8915], ["O", 0.1293, 0.6331, 0.9853], ["O", 0.5371, 0.9832, 0.5489], ["O", 0.1507, 0.7566, 0.7087], ["Sr", 0.4628, 0.0526, 0.7366], ["O", 0.082, 0.0674, 0.5852], ["O", 0.7724, 0.9844, 0.9513], ["O", 0.9769, 0.4856, 0.742], ["O", 0.8899, 0.8252, 0.5651], ["O", 0.2109, 0.5964, 0.8576], ["Sr", 0.4236, 0.8928, 0.9241], ["O", 0.735, 0.9737, 0.6287], ["Sr", 0.0279, 0.2676, 0.858], ["O", 0.7583, 0.799, 0.4137], ["Sr", 0.2416, 0.7032, 0.5093], ["O", 0.9623, 0.4823, 0.4151], ["O", 0.2955, 0.747, 0.4176], ["Al", 0.0279, 0.187, 0.6913], ["O", 0.7414, 0.4464, 0.9565], ["O", 0.2944, 0.4689, 0.9638], ["O", 0.3945, 0.9073, 0.4961], ["O", 0.9675, 0.1543, 0.7358], ["Sr", 0.5546, 0.5534, 0.6742], ["Sr", 0.5336, 0.8948, 0.6199], ["O", 0.6491, 0.8403, 0.4844], ["O", 0.0049, 0.3476, 0.5285], ["Sr", 0.2561, 0.9447, 0.8233], ["O", 0.1198, 0.8846, 0.4988], ["Sr", 0.2296, 0.9438, 0.4436], ["Sr", 0.6957, 0.1871, 0.6405], ["Sr", 0.6613, 0.2305, 0.9217], ["Sr", 0.1442, 0.5382, 0.9189], ["O", 0.3373, 0.5251, 0.4882], ["O", 0.0875, 0.3474, 0.8003], ["Sr", 0.1252, 0.5082, 0.6222], ["Sr", 0.9068, 0.7827, 0.5005], ["O", 0.3024, 0.102, 0.5466], ["Sr", 0.3204, 0.2831, 0.6613], ["O", 0.2675, 0.0336, 0.7655], ["O", 0.3005, 0.2721, 0.4154], ["O", 0.6579, 0.6707, 0.8385], ["O", 0.4453, 0.7582, 0.9695], ["Al", 0.9515, 0.4145, 0.784], ["O", 0.869, 0.0558, 0.5031], ["O", 0.7351, 0.2293, 0.5728], ["O", 0.9721, 0.3456, 0.962], ["O", 0.6279, 0.1122, 0.3861], ["O", 0.5917, 0.0959, 0.4828], ["O", 0.4525, 0.9744, 0.4113], ["O", 0.4118, 0.2565, 0.7225], ["Sr", 0.7775, 0.0056, 0.4451], ["O", 0.8356, 0.3227, 0.894], ["O", 0.9887, 0.9734, 0.4196], ["O", 0.4127, 0.7685, 0.8303], ["Al", 0.3118, 0.711, 0.8655], ["Sr", 0.2769, 0.2556, 0.9423], ["O", 0.6724, 0.5348, 0.729], ["Al", 0.5519, 0.9541, 0.4998], ["O", 0.0628, 0.8549, 0.8062], ["Al", 0.5399, 0.7375, 0.8616], ["O", 0.4922, 0.4772, 0.4157], ["O", 0.7597, 0.2647, 0.4188], ["Sr", 0.7053, 0.4487, 0.8432], ["O", 0.3287, 0.5148, 0.6564], ["Al", 0.874, 0.4263, 0.9282], ["Sr", 0.4063, 0.6085, 0.5972], ["O", 0.6797, 0.8127, 0.7637], ["Sr", 0.0843, 0.948, 0.9156], ["O", 0.1483, 0.1094, 0.3897], ["Al", 0.2314, 0.1345, 0.591], ["O", 0.3373, 0.8362, 0.5729], ["Sr", 0.2659, 0.9155, 0.6647], ["O", 0.1108, 0.0534, 0.6829], ["O", 0.2465, 0.8373, 0.8868], ["O", 0.9023, 0.8246, 0.6959], ["Sr", 0.5023, 0.5095, 0.9387], ["O", 0.6125, 0.6738, 0.6193], ["Sr", 0.9569, 0.9866, 0.6379], ["Sr", 0.7082, 0.9201, 0.7078], ["O", 0.6081, 0.3515, 0.4856], ["Sr", 0.9679, 0.2726, 0.5912], ["Sr", 0.0042, 0.6692, 0.8441], ["Al", 0.8426, 0.1533, 0.7674], ["O", 0.9802, 0.8006, 0.9584], ["Sr", 0.234, 0.4108, 0.5376], ["Sr", 0.2725, 0.4871, 0.4301], ["O", 0.2159, 0.5933, 0.5706], ["O", 0.0376, 0.6181, 0.5161], ["Sr", 0.5249, 0.7786, 0.432], ["O", 0.1095, 0.155, 0.9822], ["Sr", 0.2031, 0.2381, 0.7549], ["Sr", 0.1665, 0.533, 0.7131], ["O", 0.9111, 0.2107, 0.658], ["O", 0.4868, 0.4374, 0.5606], ["Sr", 0.6931, 0.4551, 0.5872]]}, "structure_after_r2scan": {"lattice_angstrom": [[10.99, 0.0, 0.0], [0.0, 10.99, 0.0], [0.0, 0.0, 36.666]], "sites_fractional": [["Si", 0.0212, 0.0217, 0.3775], ["Si", 0.2398, 0.2158, 0.3745], ["Si", 0.0235, 0.5121, 0.3723], ["Si", 0.233, 0.7242, 0.3744], ["Si", 0.516, 0.013, 0.3721], ["Si", 0.7266, 0.2274, 0.3799], ["Si", 0.521, 0.5214, 0.3768], ["Si", 0.7409, 0.7238, 0.3765], ["Ge", 0.1285, 0.3633, 0.3379], ["Si", 0.381, 0.1234, 0.3353], ["Ge", 0.12, 0.8723, 0.3399], ["Si", 0.3825, 0.6275, 0.3378], ["Ge", 0.6207, 0.3684, 0.3409], ["Si", 0.8784, 0.1319, 0.3417], ["Ge", 0.63, 0.8667, 0.3389], ["Si", 0.8793, 0.6226, 0.3379], ["Si", 0.9972, 0.2482, 0.3], ["Ge", 0.2494, 0.9965, 0.2998], ["Si", 0.9986, 0.7494, 0.2999], ["Ge", 0.2538, 0.4989, 0.3002], ["Si", 0.4995, 0.2514, 0.2992], ["Ge", 0.7554, 0.0031, 0.3014], ["Si", 0.501, 0.7505, 0.2994], ["Ge", 0.7493, 0.4971, 0.3008], ["Si", 0.1236, 0.1264, 0.2623], ["Si", 0.3764, 0.3736, 0.2623], ["Si", 0.1236, 0.6264, 0.2623], ["Si", 0.3764, 0.8736, 0.2623], ["Si", 0.6236, 0.1264, 0.2623], ["Si", 0.8764, 0.3736, 0.2623], ["Si", 0.6236, 0.6264, 0.2623], ["Si", 0.8764, 0.8736, 0.2623], ["Si", 0.9986, 0.0014, 0.2256], ["Si", 0.2514, 0.2486, 0.2256], ["Si", 0.9986, 0.5014, 0.2256], ["Si", 0.2514, 0.7486, 0.2256], ["Si", 0.4986, 0.0014, 0.2256], ["Si", 0.7514, 0.2486, 0.2256], ["Si", 0.4986, 0.5014, 0.2256], ["Si", 0.7514, 0.7486, 0.2256], ["Ge", 0.1236, 0.3736, 0.1882], ["Si", 0.3764, 0.1264, 0.1882], ["Ge", 0.1236, 0.8736, 0.1882], ["Si", 0.3764, 0.6264, 0.1882], ["Ge", 0.6236, 0.3736, 0.1882], ["Si", 0.8764, 0.1264, 0.1882], ["Ge", 0.6236, 0.8736, 0.1882], ["Si", 0.8764, 0.6264, 0.1882], ["Si", 0.9986, 0.2486, 0.1499], ["Ge", 0.2514, 0.0014, 0.1499], ["Si", 0.9986, 0.7486, 0.1499], ["Ge", 0.2514, 0.5014, 0.1499], ["Si", 0.4986, 0.2486, 0.1499], ["Ge", 0.7514, 0.0014, 0.1499], ["Si", 0.4986, 0.7486, 0.1499], ["Ge", 0.7514, 0.5014, 0.1499], ["Si", 0.1236, 0.1264, 0.1124], ["Si", 0.3764, 0.3736, 0.1124], ["Si", 0.1236, 0.6264, 0.1124], ["Si", 0.3764, 0.8736, 0.1124], ["Si", 0.6236, 0.1264, 0.1124], ["Si", 0.8764, 0.3736, 0.1124], ["Si", 0.6236, 0.6264, 0.1124], ["Si", 0.8764, 0.8736, 0.1124], ["Si", 0.9951, 0.0053, 0.0737], ["Si", 0.2489, 0.2529, 0.0757], ["Si", 0.9954, 0.5042, 0.0755], ["Si", 0.2476, 0.7567, 0.0754], ["Si", 0.4972, 0.9998, 0.0744], ["Si", 0.7521, 0.2494, 0.0759], ["Si", 0.4965, 0.5002, 0.0774], ["Si", 0.7524, 0.7498, 0.0741], ["Ge", 0.1202, 0.3787, 0.0388], ["Si", 0.3716, 0.1303, 0.0378], ["Ge", 0.1148, 0.8748, 0.035], ["Si", 0.379, 0.6312, 0.0418], ["Ge", 0.6184, 0.3709, 0.0407], ["Si", 0.8761, 0.1374, 0.035], ["Ge", 0.6261, 0.8756, 0.036], ["Si", 0.8807, 0.629, 0.035], ["Si", 0.0067, 0.2589, 0.997], ["Ge", 0.2186, 0.0339, 0.9988], ["Si", 0.0174, 0.7324, 0.9945], ["Ge", 0.2369, 0.526, 0.004], ["Si", 0.5179, 0.2313, 0.0021], ["Ge", 0.7393, 0.0199, 0.9965], ["Si", 0.5194, 0.7235, 0.003], ["Ge", 0.732, 0.5071, 0.0018], ["O", 0.92, 0.5514, 0.9082], ["Sr", 0.4955, 0.2143, 0.4377], ["Sr", 0.736, 0.2396, 0.499], ["O", 0.6655, 0.1091, 0.7442], ["O", 0.9514, 0.5839, 0.6653], ["Sr", 0.7703, 0.7991, 0.9188], ["Al", 0.9951, 0.7353, 0.676], ["Al", 0.9504, 0.9602, 0.8316], ["Sr", 0.7981, 0.6966, 0.6144], ["O", 0.6347, 0.6182, 0.386], ["O", 0.6442, 0.3932, 0.6466], ["O", 0.4931, 0.4355, 0.8008], ["O", 0.4116, 0.6459, 0.8893], ["Sr", 0.5029, 0.5004, 0.4988], ["O", 0.4748, 0.292, 0.9646], ["Sr", 0.824, 0.4172, 0.6876], ["O", 0.877, 0.4944, 0.5778], ["Sr", 0.8226, 0.5167, 0.4463], ["Sr", 0.5708, 0.332, 0.7503], ["O", 0.0482, 0.794, 0.634], ["O", 0.8607, 0.5295, 0.8078], ["O", 0.5753, 0.8558, 0.8821], ["Al", 0.8931, 0.4769, 0.5288], ["O", 0.5252, 0.3654, 0.8884], ["Sr", 0.4708, 0.2145, 0.5498], ["Sr", 0.0852, 0.826, 0.5713], ["O", 0.8469, 0.0398, 0.8021], ["O", 0.1572, 0.2869, 0.594], ["O", 0.0583, 0.0495, 0.855], ["Sr", 0.6874, 0.8889, 0.8203], ["O", 0.7424, 0.4652, 0.5091], ["O", 0.1348, 0.6121, 0.3794], ["Sr", 0.3491, 0.4196, 0.8504], ["O", 0.8731, 0.8694, 0.8648], ["O", 0.0881, 0.3077, 0.6912], ["Sr", 0.8096, 0.6509, 0.7495], ["O", 0.2582, 0.0159, 0.9523], ["O", 0.4548, 0.9186, 0.6825], ["O", 0.2978, 0.0842, 0.622], ["Sr", 0.0366, 0.0883, 0.5143], ["O", 0.6235, 0.6252, 0.9883], ["Al", 0.3467, 0.9482, 0.5399], ["Sr", 0.5141, 0.6408, 0.778], ["Sr", 0.7302, 0.9949, 0.5604], ["Sr", 0.036, 0.9306, 0.7413], ["O", 0.6181, 0.1315, 0.988], ["O", 0.7922, 0.299, 0.7825], ["O", 0.1872, 0.3369, 0.8908], ["O", 0.1241, 0.6325, 0.9844], ["O", 0.5098, 0.9797, 0.5453], ["O", 0.1125, 0.7471, 0.7079], ["Sr", 0.4296, 0.0501, 0.7344], ["O", 0.0434, 0.0609, 0.5827], ["O", 0.7696, 0.9918, 0.9506], ["O", 0.9415, 0.4764, 0.7392], ["O", 0.8613, 0.8209, 0.5664], ["O", 0.1846, 0.5927, 0.8547], ["Sr", 0.4002, 0.8858, 0.9219], ["O", 0.6986, 0.9674, 0.6277], ["Sr", 0.0121, 0.2668, 0.8575], ["O", 0.7767, 0.7661, 0.4171], ["Sr", 0.1648, 0.6749, 0.5013], ["O", 0.9948, 0.4643, 0.4126], ["O", 0.2753, 0.7518, 0.4162], ["Al", 0.9912, 0.1795, 0.6899], ["O", 0.7347, 0.4419, 0.9569], ["O", 0.2872, 0.4685, 0.9621], ["O", 0.3715, 0.9107, 0.4921], ["O", 0.9323, 0.1454, 0.7344], ["Sr", 0.5144, 0.5444, 0.6703], ["Sr", 0.4993, 0.8858, 0.6181], ["O", 0.6206, 0.815, 0.4842], ["O", 0.9653, 0.3281, 0.5244], ["Sr", 0.2235, 0.9381, 0.8213], ["O", 0.0881, 0.8812, 0.4993], ["Sr", 0.2087, 0.9409, 0.4444], ["Sr", 0.6591, 0.1801, 0.6419], ["Sr", 0.6503, 0.2245, 0.9217], ["Sr", 0.133, 0.5362, 0.9179], ["O", 0.2884, 0.5106, 0.4854], ["O", 0.0539, 0.3387, 0.7976], ["Sr", 0.0852, 0.5129, 0.6165], ["Sr", 0.8591, 0.7956, 0.5026], ["O", 0.2659, 0.0919, 0.5449], ["Sr", 0.2792, 0.2811, 0.6584], ["O", 0.2345, 0.0265, 0.763], ["O", 0.2935, 0.2635, 0.4127], ["O", 0.6297, 0.6595, 0.8362], ["O", 0.4484, 0.7555, 0.9668], ["Al", 0.919, 0.4069, 0.7817], ["O", 0.8388, 0.0324, 0.502], ["O", 0.6938, 0.2181, 0.5738], ["O", 0.966, 0.3403, 0.962], ["O", 0.6284, 0.109, 0.3858], ["O", 0.5941, 0.0667, 0.475], ["O", 0.4501, 0.9681, 0.409], ["O", 0.3777, 0.2541, 0.7192], ["Sr", 0.7656, 0.9866, 0.4403], ["O", 0.8233, 0.3143, 0.8944], ["O", 0.9809, 0.9791, 0.4175], ["O", 0.3891, 0.7658, 0.8292], ["Al", 0.2855, 0.7065, 0.8634], ["Sr", 0.2696, 0.2541, 0.9421], ["O", 0.6384, 0.5304, 0.7254], ["Al", 0.5332, 0.942, 0.4968], ["O", 0.0291, 0.8509, 0.8048], ["Al", 0.5151, 0.727, 0.8604], ["O", 0.4683, 0.4968, 0.4174], ["O", 0.7445, 0.2739, 0.4215], ["Sr", 0.682, 0.4378, 0.8405], ["O", 0.2856, 0.513, 0.6516], ["Al", 0.8651, 0.4183, 0.9281], ["Sr", 0.3632, 0.614, 0.5912], ["O", 0.6525, 0.8039, 0.7622], ["Sr", 0.0619, 0.9478, 0.9151], ["O", 0.1438, 0.1066, 0.3858], ["Al", 0.1919, 0.1279, 0.5888], ["O", 0.3136, 0.8354, 0.5718], ["Sr", 0.2324, 0.9121, 0.6643], ["O", 0.0739, 0.0461, 0.6813], ["O", 0.2206, 0.8318, 0.8854], ["O", 0.867, 0.8178, 0.6911], ["Sr", 0.495, 0.5072, 0.9381], ["O", 0.5737, 0.6657, 0.616], ["Sr", 0.9199, 0.9773, 0.6372], ["Sr", 0.6736, 0.9117, 0.7063], ["O", 0.5208, 0.2989, 0.4941], ["Sr", 0.9257, 0.2658, 0.589], ["Sr", 0.9745, 0.662, 0.8441], ["Al", 0.8078, 0.1469, 0.7662], ["O", 0.9677, 0.7943, 0.958], ["Sr", 0.2062, 0.3962, 0.536], ["Sr", 0.2439, 0.471, 0.4264], ["O", 0.1653, 0.594, 0.5622], ["O", 0.9562, 0.5905, 0.4991], ["Sr", 0.4993, 0.7627, 0.4309], ["O", 0.1054, 0.154, 0.9834], ["Sr", 0.1684, 0.2313, 0.7526], ["Sr", 0.13, 0.5237, 0.71], ["O", 0.8747, 0.2031, 0.6566], ["O", 0.4379, 0.4365, 0.5598], ["Sr", 0.6501, 0.4481, 0.5831]]}, "definitions": "The barrier for holes is the channel's valence edge less the insulator's, and that for electrons is the insulator's conduction edge less the channel's. By our own rule, the glass's valence edge passes over one filled level for every 20 anions, which in oxides usually puts it 0.2 to 0.7 eV under the highest, and with nitrogen can put it further. Its conduction edge passes over up to as many empty levels that are spread over fewer than ten atoms.", "run_times": ["r²SCAN and HSE06 on the channel's crystal in our DFT code (8 atoms): 120 s on 16 vCPUs (Intel Xeon).", "melt, quench and vibrations of the glass with PET-MAD, 6 runs (105 atoms): 1,555 to 2,218 s each on 4 vCPUs (AMD EPYC).", "r²SCAN relaxation of the glass in our DFT code, 6 runs (105 atoms): 125 to 516 s each on 16 vCPUs (AMD EPYC, Intel Xeon).", "levels of the glass in our DFT code, once with HSE06 and twice with dielectric-dependent PBE0, 6 runs (105 atoms): 268 to 539 s each on 16 vCPUs (AMD EPYC, Intel Xeon).", "melt and quench of the insulator on the channel with PET-MAD, 10 runs (230 atoms): 908 to 1,190 s each on 16 vCPUs (AMD EPYC, Intel Xeon).", "r²SCAN relaxation of the stack in our DFT code, 10 runs (230 atoms): 244 to 304 s each on 16 vCPUs (AMD EPYC, Intel Xeon)."]}